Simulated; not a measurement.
{"formula": "C15H16N2O4", "space_group": "P-1", "property": "electric field gradients and quadrupole couplings", "method": {"name": "r²SCAN+rVV10", "program": "dft", "known_error": "In our tests on 74 crystals, 83 quadrupole couplings of various elements lay typically 10% from the measured ones, and within 25% four times in five, though small ones can be far off."}, "notes": ["The gradients are for atoms at rest. Vzz is the tensor's principal value of largest size. A coupling is the size of eQVzz/h, for the isotope's tabulated quadrupole moment Q (Stone, IAEA, INDC(NDS)-0833, 2021). A site's number counts its element's sites in the structure's order.", "Our tests had no ²H, and no ¹⁴N in a molecule. Where water or a CH₃, NH₃ or NH₄ group turns, a measured coupling is an average, and can be far smaller.", "The remaining notes are on the crystal's structure and ground state.", "In a crystal of molecules, the gap in r²SCAN+rVV10 was typically 35 to 45% narrower than by G₀W₀ in our tests."], "caution": "Some of these results are doubtful; see the notes after them.", "values": {"sites": {"C1": {"Vzz_1e21_V_per_m2": 3.53, "asymmetry": 0.29}, "C2": {"Vzz_1e21_V_per_m2": 3.2, "asymmetry": 0.39}, "C3": {"Vzz_1e21_V_per_m2": 3.1, "asymmetry": 0.75}, "C4": {"Vzz_1e21_V_per_m2": 3.02, "asymmetry": 0.06}, "C5": {"Vzz_1e21_V_per_m2": 3.28, "asymmetry": 0.07}, "C6": {"Vzz_1e21_V_per_m2": 2.94, "asymmetry": 0.16}, "C7": {"Vzz_1e21_V_per_m2": 3.1, "asymmetry": 0.1}, "C8": {"Vzz_1e21_V_per_m2": -1.12, "asymmetry": 0.76}, "C9": {"Vzz_1e21_V_per_m2": 3.02, "asymmetry": 0.72}, "C10": {"Vzz_1e21_V_per_m2": 2.91, "asymmetry": 0.32}, "C11": {"Vzz_1e21_V_per_m2": 2.69, "asymmetry": 0.28}, "C12": {"Vzz_1e21_V_per_m2": 4.02, "asymmetry": 0.79}, "C13": {"Vzz_1e21_V_per_m2": 2.95, "asymmetry": 0.29}, "C14": {"Vzz_1e21_V_per_m2": 2.78, "asymmetry": 0.16}, "C15": {"Vzz_1e21_V_per_m2": 2.75, "asymmetry": 0.24}, "H1": {"Vzz_1e21_V_per_m2": 2.9, "asymmetry": 0.05, "isotope": "2H", "quadrupole_coupling_size_MHz": 0.2, "highest_NQR_line_MHz": 0.153}, "H2": {"Vzz_1e21_V_per_m2": 2.83, "asymmetry": 0.06, "isotope": "2H", "quadrupole_coupling_size_MHz": 0.195, "highest_NQR_line_MHz": 0.15}, "H3": {"Vzz_1e21_V_per_m2": 2.68, "asymmetry": 0.03, "isotope": "2H", "quadrupole_coupling_size_MHz": 0.185, "highest_NQR_line_MHz": 0.14}, "H4": {"Vzz_1e21_V_per_m2": 1.47, "asymmetry": 0.21, "isotope": "2H", "quadrupole_coupling_size_MHz": 0.101, "highest_NQR_line_MHz": 0.081}, "H5": {"Vzz_1e21_V_per_m2": 2.78, "asymmetry": 0.08, "isotope": "2H", "quadrupole_coupling_size_MHz": 0.192, "highest_NQR_line_MHz": 0.148}, "H6": {"Vzz_1e21_V_per_m2": 3.1, "asymmetry": 0.18, "isotope": "2H", "quadrupole_coupling_size_MHz": 0.214, "highest_NQR_line_MHz": 0.17}, "H7": {"Vzz_1e21_V_per_m2": 3.87, "asymmetry": 0.15, "isotope": "2H", "quadrupole_coupling_size_MHz": 0.267, "highest_NQR_line_MHz": 0.211}, "H8": {"Vzz_1e21_V_per_m2": 2.89, "asymmetry": 0.04, "isotope": "2H", "quadrupole_coupling_size_MHz": 0.2, "highest_NQR_line_MHz": 0.152}, "H9": {"Vzz_1e21_V_per_m2": 2.73, "asymmetry": 0.03, "isotope": "2H", "quadrupole_coupling_size_MHz": 0.188, "highest_NQR_line_MHz": 0.143}, "H10": {"Vzz_1e21_V_per_m2": 2.92, "asymmetry": 0.07, "isotope": "2H", "quadrupole_coupling_size_MHz": 0.202, "highest_NQR_line_MHz": 0.155}, "H11": {"Vzz_1e21_V_per_m2": 2.74, "asymmetry": 0.09, "isotope": "2H", "quadrupole_coupling_size_MHz": 0.189, "highest_NQR_line_MHz": 0.146}, "H12": {"Vzz_1e21_V_per_m2": 3.48, "asymmetry": 0.18, "isotope": "2H", "quadrupole_coupling_size_MHz": 0.241, "highest_NQR_line_MHz": 0.191}, "H13": {"Vzz_1e21_V_per_m2": 2.79, "asymmetry": 0.06, "isotope": "2H", "quadrupole_coupling_size_MHz": 0.193, "highest_NQR_line_MHz": 0.148}, "H14": {"Vzz_1e21_V_per_m2": 2.52, "asymmetry": 0.06, "isotope": "2H", "quadrupole_coupling_size_MHz": 0.174, "highest_NQR_line_MHz": 0.133}, "H15": {"Vzz_1e21_V_per_m2": 2.94, "asymmetry": 0.08, "isotope": "2H", "quadrupole_coupling_size_MHz": 0.203, "highest_NQR_line_MHz": 0.156}, "H16": {"Vzz_1e21_V_per_m2": 2.83, "asymmetry": 0.07, "isotope": "2H", "quadrupole_coupling_size_MHz": 0.195, "highest_NQR_line_MHz": 0.15}, "O1": {"Vzz_1e21_V_per_m2": 12.0, "asymmetry": 0.17, "isotope": "17O", "quadrupole_coupling_size_MHz": 7.4, "highest_NQR_line_MHz": 2.21}, "O2": {"Vzz_1e21_V_per_m2": -14.2, "asymmetry": 0.46, "isotope": "17O", "quadrupole_coupling_size_MHz": 8.81, "highest_NQR_line_MHz": 2.55}, "O3": {"Vzz_1e21_V_per_m2": -17.0, "asymmetry": 0.95, "isotope": "17O", "quadrupole_coupling_size_MHz": 10.5, "highest_NQR_line_MHz": 2.81}, "O4": {"Vzz_1e21_V_per_m2": -14.0, "asymmetry": 0.11, "isotope": "17O", "quadrupole_coupling_size_MHz": 8.69, "highest_NQR_line_MHz": 2.6}, "N1": {"Vzz_1e21_V_per_m2": -8.05, "asymmetry": 0.27, "Vzz_axis": "at 59° to its shortest bond (to C)", "isotope": "14N", "quadrupole_coupling_size_MHz": 3.98, "highest_NQR_line_MHz": 3.25}, "N2": {"Vzz_1e21_V_per_m2": -6.21, "asymmetry": 0.29, "Vzz_axis": "at 87° to the line to its nearest atom, an H", "isotope": "14N", "quadrupole_coupling_size_MHz": 3.07, "highest_NQR_line_MHz": 2.53}}}, "structure": {"cell": {"a": 5.237, "b": 10.982, "c": 11.508, "alpha": 79.2, "beta": 81.87, "gamma": 80.09}, "sites": [["C", "2i", 0.023, 0.4695, 0.1792], ["C", "2i", 0.0564, 0.4183, 0.307], ["C", "2i", 0.0804, 0.7162, 0.5147], ["C", "2i", 0.0906, 0.0736, 0.1869], ["C", "2i", 0.1093, 0.6644, 0.6321], ["C", "2i", 0.1051, 0.011, 0.303], ["C", "2i", 0.2455, 0.4471, 0.3669], ["C", "2i", 0.2346, 0.2284, 0.011], ["C", "2i", 0.2615, 0.3903, 0.4844], ["C", "2i", 0.2564, 0.1609, 0.136], ["C", "2i", 0.2872, 0.0343, 0.37], ["C", "2i", 0.3762, 0.2292, 0.794], ["C", "2i", 0.424, 0.1635, 0.9188], ["C", "2i", 0.4406, 0.1827, 0.2034], ["C", "2i", 0.4557, 0.1197, 0.3194], ["H", "2i", 0.0282, 0.0551, 0.6591], ["H", "2i", 0.0519, 0.9444, 0.8652], ["H", "2i", 0.0359, 0.2337, 0.9901], ["H", "2i", 0.127, 0.2607, 0.677], ["H", "2i", 0.2084, 0.7793, 0.463], ["H", "2i", 0.2099, 0.5422, 0.0225], ["H", "2i", 0.217, 0.812, 0.1363], ["H", "2i", 0.2563, 0.6878, 0.6778], ["H", "2i", 0.2792, 0.3237, 0.0013], ["H", "2i", 0.2962, 0.9874, 0.4614], ["H", "2i", 0.3744, 0.5142, 0.3252], ["H", "2i", 0.3963, 0.5127, 0.1426], ["H", "2i", 0.405, 0.4081, 0.536], ["H", "2i", 0.3849, 0.0667, 0.9264], ["H", "2i", 0.4001, 0.8628, 0.6293], ["H", "2i", 0.4275, 0.7505, 0.8358], ["O", "2i", 0.1437, 0.2231, 0.7668], ["O", "2i", 0.184, 0.5356, 0.8598], ["O", "2i", 0.318, 0.836, 0.0603], ["O", "2i", 0.4587, 0.7182, 0.2733], ["N", "2i", 0.1026, 0.3104, 0.5425], ["N", "2i", 0.223, 0.5167, 0.1117]], "relaxed_in": "r²SCAN+rVV10", "starting_structure": "a measured one from the Crystallography Open Database"}, "ground_state": {"method": "r²SCAN+rVV10", "program": "dft", "energy_above_hull_meV_per_atom": 169, "magnetic_order": "none"}, "notes_on_the_results": {"notes": ["By Löwdin's projections, N1's p orbital along the axis of Vzz holds 1.53 electrons, and the two across it 1.17 each on average; N2's p orbital along the axis of Vzz holds 1.61 electrons, and the two across it 1.30 each on average. These counts move charge from anions to cations, so they compare only between sites with like neighbours, and to about 0.03 electron. In our tests such counts followed large changes of a gradient, but not always those of about 10%.", "Where the asymmetry is near 1, Vzz's sign and axis say little.", "The remaining notes are on the crystal's structure and ground state.", "Its volume ends 6% smaller than in the measured structure from which it began. The calculation leaves out thermal and zero-point expansion."]}, "run_times": {"this_property": ["r²SCAN+rVV10 single point with electric field gradients (74 atoms, 72 k-points): 20 s on 16 vCPUs (AMD EPYC).", "r²SCAN+rVV10 single point (74 atoms, 72 k-points): 29 s on 16 vCPUs (AMD EPYC).", "Together these used 13 vCPU-minutes."]}}